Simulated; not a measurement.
{"formula": "SrLaAgSe2S", "space_group": "Cmcm", "property": "electric field gradients and quadrupole couplings", "method": {"name": "r²SCAN+rVV10", "program": "dft", "known_error": "In our tests on 74 crystals, 83 quadrupole couplings of various elements lay typically 10% from the measured ones, and within 25% four times in five, though small ones can be far off."}, "notes": ["The gradients are for atoms at rest. Vzz is the tensor's principal value of largest size. A coupling is the size of eQVzz/h, for the isotope's tabulated quadrupole moment Q (Stone, IAEA, INDC(NDS)-0833, 2021).", "The remaining notes are on the crystal's structure and ground state.", "r²SCAN+rVV10 puts Cu's and Ag's filled d levels too high, so such a compound's gap is typically 0.6 to 1.1 eV too narrow, and can close."], "caution": "Some of these results are doubtful; see the notes after them.", "values": {"sites": {"Ag": {"Vzz_1e21_V_per_m2": 1.95, "asymmetry": 0.47}, "Sr": {"Vzz_1e21_V_per_m2": -2.86, "asymmetry": 0.36, "isotope": "87Sr", "quadrupole_coupling_size_MHz": 21.1, "highest_NQR_line_MHz": 3.48}, "La": {"Vzz_1e21_V_per_m2": 2.37, "asymmetry": 0.11, "Vzz_axis": "at 52° to its shortest bond (to S)", "isotope": "139La", "quadrupole_coupling_size_MHz": 11.8, "highest_NQR_line_MHz": 2.53}, "Se": {"Vzz_1e21_V_per_m2": 12.3, "asymmetry": 0.1}, "S": {"Vzz_1e21_V_per_m2": -5.29, "asymmetry": 0.96, "isotope": "33S", "quadrupole_coupling_size_MHz": 8.88, "highest_NQR_line_MHz": 5.07}}}, "structure": {"cell": {"a": 4.251, "b": 13.63, "c": 10.77}, "sites": [["Ag", "4c", 0, 0.4772, 0.25], ["Sr", "4c", 0, 0.7426, 0.25], ["La", "4a", 0, 0, 0], ["Se", "8f", 0, 0.352, 0.065], ["S", "4c", 0, 0.0852, 0.25]], "relaxed_in": "r²SCAN+rVV10", "starting_structure": "a calculated one from the Open Quantum Materials Database"}, "ground_state": {"method": "r²SCAN+rVV10", "program": "dft", "energy_above_hull_meV_per_atom": 26, "magnetic_order": "none"}, "notes_on_the_results": {"notes": ["Among the atoms of La, Vzz lies along 2 different directions.", "Where the asymmetry is near 1, Vzz's sign and axis say little."]}, "run_times": {"this_property": ["r²SCAN+rVV10 single point with electric field gradients (12 atoms, 144 k-points): 24 s on 4 vCPUs (AMD EPYC)."]}}